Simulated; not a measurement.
{"formula": "Y2MgIn", "space_group": "P4/mmm", "property": "plasma frequency and Fermi velocity", "method": {"name": "r²SCAN", "program": "The DFT code and BoltzTraP2 26.3.1", "known_error": "In our tests on 28 metals, its plasma frequencies missed the measured ones by 13% in the median and were mostly too high, most of all in the magnets Fe and FeSn, at 1.7 and 2.6 times the measured."}, "notes": ["BoltzTraP2 interpolated the bands from 195 irreducible k-points. The sums over the Fermi surface are at 300 K, without spin–orbit coupling. The plasma frequency is Drude's, unscreened. All electrons are taken to have one mean free path λ, which isn't calculated. Correlations that make electrons heavier are left out."], "structure": {"cell": {"a": 5.277, "c": 3.843}, "sites": [["Y", "2e", 0, 0.5, 0.5], ["Mg", "1a", 0, 0, 0], ["In", "1c", 0.5, 0.5, 0]], "relaxed_in": "r²SCAN", "starting_structure": "a calculated one from the Open Quantum Materials Database"}, "values": {"plasma_frequency_eV": 3.55, "rms_fermi_velocity_1e5_m_per_s": 4.14, "resistivity_times_mean_free_path_1e-16_ohm_m2": 17.3, "lowest_plasma_frequency_eV": 3.47, "highest_plasma_frequency_eV": 3.72, "resistivity_times_mean_free_path_along_best_axis_1e-16_ohm_m2": 15.9, "resistivity_times_mean_free_path_along_worst_axis_1e-16_ohm_m2": 18.1}, "ground_state": {"method": "r²SCAN", "program": "dft", "energy_above_hull_meV_per_atom": 13, "magnetic_order": "none"}, "notes_on_the_results": {"notes": ["The plasma frequency is 3.47 eV in the ab plane and 3.72 along c, with a root mean square of 3.55. On their own k-mesh, these sums have 0.75 states per eV and atom at the Fermi level.", "The resistivity times λ is 18.1 × 10⁻¹⁶ Ω m² in the ab plane and 15.9 along c, with a harmonic mean of 17.3.", "The remaining notes are on the crystal's structure and ground state.", "Another structure of this formula, one built by analogy with a form of Dy₂MgIn, in space group Fm-3m, lies 13 meV per atom below the crystal."]}, "run_times": {"this_property": ["r²SCAN single point with band energies, 3 runs (4 atoms, 432 k-points): from 8 s (bands at 80 k-points) to 14 s (bands at 320 k-points) on 4 vCPUs (Intel Xeon), summing to 33 s.", "BoltzTraP2, band interpolation and Boltzmann transport, 2 runs (4 atoms, 4 bands): 3 s (195 irreducible k-points) and 4 s (80 irreducible k-points) on 4 vCPUs (Intel Xeon).", "Together these used 2.7 vCPU-minutes."]}}